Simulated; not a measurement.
{"formula": "AgSbSeS", "space_group": "P4/mmm", "property": "Bader charges", "method": {"name": "r²SCAN, with Bader's analysis of the density", "program": "our DFT code", "known_error": "In our tests on over 100 crystals, our DFT code's and VASP's mean charges of an element differed by 0.01 e in the median, and by about 0.3 e at most, in perchlorates, where our DFT code's match a calculation with all the electrons."}, "notes": ["A Bader charge is not an oxidation state: in a salt it's usually smaller, and in an alloy it also counts how the atoms share the space.", "Our own script averages the atoms' charges, and gives any maximum of the density on a bond between two like atoms of a non-metal or metalloid to those atoms.", "Electrons between the atoms, as in an electride, count as an atom's unless the density has a maximum there.", "The values leave out spin–orbit coupling.", "The remaining notes are on the crystal's structure and ground state.", "r²SCAN puts Cu's and Ag's filled d levels too high, so such a compound's gap is typically 0.6 to 1.1 eV too narrow, and can close."], "structure": {"cell": {"a": 3.943, "c": 5.699}, "sites": [["Ag", "1a", 0, 0, 0], ["Sb", "1d", 0.5, 0.5, 0.5], ["Se", "1c", 0.5, 0.5, 0], ["S", "1b", 0, 0, 0.5]], "relaxed_in": "r²SCAN", "starting_structure": "a calculated one from the Alexandria database"}, "values": {"mean_charges_e": {"Ag": 0.42, "Sb": 1.04, "Se": -0.63, "S": -0.83}, "mean_basin_volumes_Å3": {"Ag": 18.7, "Sb": 21.6, "Se": 25.2, "S": 23.1}}, "ground_state": {"method": "r²SCAN", "program": "our DFT code", "energy_above_hull_meV_per_atom": 116, "magnetic_order": "none"}, "run_times": {"this_property": ["Our DFT code, r²SCAN single point with Bader charges (4 atoms, 2,304 k-points): 27 s on 4 vCPUs (Intel Xeon)."]}}